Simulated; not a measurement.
{"formula": "Pt3O4", "space_group": "Pm-3n", "property": "shifts of the vibrations at Γ with pressure", "method": {"name": "harmonic modes at Γ, from force constants by perturbation theory in r²SCAN, in cells with 2% less and more volume, with the shape and atoms relaxed", "program": "The DFT code, with our own scripts for the modes and their slopes", "known_error": "In our only test on a metal, Sb, the slope was nearly twice the measured one, while in 14 insulators without moments, half of 62 measured slopes, all under 10 cm⁻¹ per GPa, were met within 0.4."}, "notes": ["A Grüneisen parameter is −d ln ν/d ln V, and a slope is that times the frequency over the bulk modulus, both at zero pressure and 0 K.", "A line whose frequency is imaginary or zero is given no shift.", "In our tests, two codes' Grüneisen parameters differed by up to 0.15 for lines above 170 cm⁻¹, and mostly by up to 0.4 for those from 90 to 150, and none under 90 was compared. For a line near 90 cm⁻¹ that pressure softens fast, they were −5.9 and −4.4.", "In our tests on 20 non-magnetic metals in r²SCAN, 1.5 times the k-points along each axis changed the highest line's Grüneisen parameter by 3% or less in 18, and by 10 and 14% in the other two.", "A negative frequency is an imaginary one.", "The k-points can move a metal's low modes far: in our tests a denser mesh raised one by half in one metal, and made a large imaginary one real in another.", "The values leave out spin–orbit coupling."], "caution": "Some of these results are doubtful; see the notes after them.", "structure": {"cell": {"a": 5.594}, "sites": [["Pt", "6c", 0.25, 0, 0.5], ["O", "8e", 0.25, 0.25, 0.25]], "relaxed_in": "r²SCAN", "starting_structure": "a measured one from the Crystallography Open Database"}, "values": {"highest_mode_slope_cm-1_per_GPa": 5.4, "highest_mode_gruneisen_parameter": 1.86, "least_gruneisen_parameter_of_modes_from_50_cm-1": -8.6, "modes": [{"frequency_cm-1": -21, "symmetry": "A2u", "allowed_in": "neither Raman nor infrared", "gruneisen_parameter": null, "slope_cm-1_per_GPa": null, "kinetic_energy_and_motion": "O 100%"}, {"frequency_cm-1": 62, "symmetry": "T1g", "allowed_in": "neither Raman nor infrared", "gruneisen_parameter": -8.6, "slope_cm-1_per_GPa": -2.2, "kinetic_energy_and_motion": "Pt 55%, O 45%"}, {"frequency_cm-1": 141, "symmetry": "T1u", "allowed_in": "infrared", "gruneisen_parameter": 0.5, "slope_cm-1_per_GPa": 0.3, "kinetic_energy_and_motion": "Pt 99%"}, {"frequency_cm-1": 145, "symmetry": "A2g", "allowed_in": "neither Raman nor infrared", "gruneisen_parameter": 2.3, "slope_cm-1_per_GPa": 1.4, "kinetic_energy_and_motion": "Pt 99%"}, {"frequency_cm-1": 189, "symmetry": "Eg", "allowed_in": "Raman", "gruneisen_parameter": 1.83, "slope_cm-1_per_GPa": 1.4, "kinetic_energy_and_motion": "Pt 100%"}, {"frequency_cm-1": 189, "symmetry": "T2g", "allowed_in": "Raman", "gruneisen_parameter": 1.6, "slope_cm-1_per_GPa": 1.3, "kinetic_energy_and_motion": "Pt 95%"}, {"frequency_cm-1": 219, "symmetry": "T1g", "allowed_in": "neither Raman nor infrared", "gruneisen_parameter": 0.46, "slope_cm-1_per_GPa": 0.4, "kinetic_energy_and_motion": "O 59%, Pt 41%"}, {"frequency_cm-1": 222, "symmetry": "T2u", "allowed_in": "neither Raman nor infrared", "gruneisen_parameter": 1.56, "slope_cm-1_per_GPa": 1.4, "kinetic_energy_and_motion": "Pt 99%"}, {"frequency_cm-1": 256, "symmetry": "T1u", "allowed_in": "infrared", "gruneisen_parameter": 0.11, "slope_cm-1_per_GPa": 0.1, "kinetic_energy_and_motion": "O 97%"}, {"frequency_cm-1": 303, "symmetry": "A2g", "allowed_in": "neither Raman nor infrared", "gruneisen_parameter": 0.32, "slope_cm-1_per_GPa": 0.4, "kinetic_energy_and_motion": "O 99%"}, {"frequency_cm-1": 668, "symmetry": "T1g", "allowed_in": "neither Raman nor infrared", "gruneisen_parameter": 1.96, "slope_cm-1_per_GPa": 5.5, "kinetic_energy_and_motion": "O 95%; stretches Pt–O"}, {"frequency_cm-1": 670, "symmetry": "T2u", "allowed_in": "neither Raman nor infrared", "gruneisen_parameter": 1.94, "slope_cm-1_per_GPa": 5.4, "kinetic_energy_and_motion": "O 99%; stretches Pt–O"}, {"frequency_cm-1": 683, "symmetry": "T1u", "allowed_in": "infrared", "gruneisen_parameter": 1.96, "slope_cm-1_per_GPa": 5.6, "kinetic_energy_and_motion": "O 92%; stretches Pt–O"}, {"frequency_cm-1": 688, "symmetry": "T2g", "allowed_in": "Raman", "gruneisen_parameter": 1.96, "slope_cm-1_per_GPa": 5.6, "kinetic_energy_and_motion": "O 95%; stretches Pt–O"}, {"frequency_cm-1": 690, "symmetry": "Eu", "allowed_in": "neither Raman nor infrared", "gruneisen_parameter": 1.95, "slope_cm-1_per_GPa": 5.6, "kinetic_energy_and_motion": "O 100%; stretches Pt–O"}, {"frequency_cm-1": 693, "symmetry": "Eg", "allowed_in": "Raman", "gruneisen_parameter": 1.86, "slope_cm-1_per_GPa": 5.4, "kinetic_energy_and_motion": "O 100%; stretches Pt–O"}], "bulk_modulus_GPa": 240}, "ground_state": {"method": "r²SCAN", "program": "dft", "energy_above_hull_meV_per_atom": 0, "magnetic_order": "none"}, "notes_on_the_results": {"notes": ["In frozen waves, with the same functional and other k-points, the mode nearest to the one at 21i cm⁻¹ lies at 42, so that frequency is doubtful.", "If it's really a metal, free electrons largely hide the infrared lines.", "The lowest frequency is too near zero to tell whether the crystal would distort, since for such a vibration a real one under 59 cm⁻¹ can't be told from an imaginary one.", "A separate calculation of its harmonic spectrum, by frozen waves, found no imaginary mode at its own wavevectors."]}, "run_times": {"this_property": ["r²SCAN relaxation in a fixed cell, 3 runs (14 atoms, 500 k-points, 1 step): 4 to 7 s each on 16 vCPUs (AMD EPYC), summing to 16 s.", "r²SCAN DFPT Γ-point phonons with their ground state, 3 runs (14 atoms, 500 k-points): 8.0 to 8.9 min each on 16 vCPUs (AMD EPYC), summing to 25 min.", "Together these used 6.8 vCPU-hours."]}}